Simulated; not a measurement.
{"formula": "La12GeSi5", "space_group": "Immm", "property": "electric field gradients and quadrupole couplings", "method": {"name": "r²SCAN", "program": "dft", "known_error": "These runs use the DFT code's usual PAW data, as the ground state did."}, "notes": ["The gradients are for atoms at rest. Vzz is the tensor's principal value of largest size. A coupling is the size of eQVzz/h, for the isotope's tabulated quadrupole moment Q (Stone, IAEA, INDC(NDS)-0833, 2021). A site's number counts its element's sites in the structure's order.", "The gradients are those of the magnetic state, whose order, uneven filling of the orbitals or slight distortion can give a site a gradient or an asymmetry that the structure's symmetry forbids. Where it makes a site's atoms differ, the largest is given. An NQR line leaves out the hyperfine field of that order, which would split it."], "caution": "Some of these results are doubtful; see the notes after them.", "structure": {"cell": {"a": 9.774, "b": 10.267, "c": 10.693}, "sites": [["La", "8l", 0, 0.1986, 0.2611], ["La", "8m", 0.2849, 0, 0.178], ["La", "8n", 0.237, 0.3189, 0], ["Ge", "2a", 0, 0, 0], ["Si", "2c", 0.5, 0.5, 0], ["Si", "4h", 0, 0.3812, 0.5], ["Si", "4j", 0.5, 0, 0.3887]], "relaxed_in": "r²SCAN", "starting_structure": "a calculated one from the Alexandria database"}, "values": {"sites": {"La1": {"Vzz_1e21_V_per_m2": 15.2, "asymmetry": 0.35, "Vzz_axis": "along a", "isotope": "139La", "quadrupole_coupling_size_MHz": 75.9, "highest_NQR_line_MHz": 16.0}, "La2": {"Vzz_1e21_V_per_m2": -11.0, "asymmetry": 0.79, "Vzz_axis": "towards a neighbouring Si", "isotope": "139La", "quadrupole_coupling_size_MHz": 54.9, "highest_NQR_line_MHz": 11.0}, "La3": {"Vzz_1e21_V_per_m2": -13.0, "asymmetry": 0.38, "Vzz_axis": "towards a neighbouring Si", "isotope": "139La", "quadrupole_coupling_size_MHz": 64.6, "highest_NQR_line_MHz": 13.6}, "Ge": {"Vzz_1e21_V_per_m2": 7.58, "asymmetry": 0.4, "isotope": "73Ge", "quadrupole_coupling_size_MHz": 35.9, "highest_NQR_line_MHz": 5.91}, "Si1": {"Vzz_1e21_V_per_m2": 2.05, "asymmetry": 0.67}, "Si2": {"Vzz_1e21_V_per_m2": 2.63, "asymmetry": 0.05}, "Si3": {"Vzz_1e21_V_per_m2": -2.0, "asymmetry": 0.24}}}, "ground_state": {"method": "r²SCAN", "program": "dft", "energy_above_hull_meV_per_atom": 48, "magnetic_order": "antiferromagnetic", "kind_of_order_is_decided_in_this_method": false}, "notes_on_the_results": {"notes": ["At Ge, Si1, Si2 and Si3, a coarser mesh of k-points may change the gradient by up to a quarter, or by 0.04 × 10²¹ V/m² where it is small.", "The remaining notes are on the crystal's structure and ground state.", "The magnetic order is undecided, since the lowest states are too close to rank with confidence. DFT often gives a metal weak moments that the real one lacks, so this one's may not be real."]}, "run_times": {"this_property": ["r²SCAN single point with electric field gradients (18 atoms, 7×7×7 k-mesh, spin-polarised): 5.1 min on 16 vCPUs (Intel Xeon).", "r²SCAN single point with electric field gradients on a coarser k-mesh as a check (18 atoms, 192 k-points, spin-polarised): 5.5 min on 16 vCPUs (Intel Xeon).", "Together these used 2.8 vCPU-hours."]}}